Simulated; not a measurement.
{"formula": "AgRhF5", "space_group": "C2/c", "property": "band gap", "method": {"name": "HSE06, without phonons or spin–orbit coupling", "program": "dft", "known_error": "In our one test on a magnet of a 4d or 5d metal HSE06's gap was about 2 eV wider than the measured one, and in 44 magnetic insulators of 3d metals it missed by 0.7 eV on average."}, "notes": ["An atomic sphere holds only a third to three quarters of a 4d or 5d ion's spin.", "Coordinates of k are in the reciprocal axes of the conventional cell.", "The remaining notes are on the crystal's structure and ground state.", "r²SCAN can choose the wrong magnetic order, or give one to a crystal that really has none."], "caution": "The crystal's structure or ground state is in some doubt; see the notes after the results.", "values": {"band_gap_eV": 0.98, "gap_type": "direct", "valence_top_at": "zone-boundary point k = (1, 0, 0)", "conduction_bottom_at": "zone-boundary point k = (1, 0, 0)", "least_direct_gap_eV": 0.98, "sizes_of_the_largest_moments_within_atomic_spheres_μB": {"Rh": 0.56}}, "structure": {"cell": {"a": 8.674, "b": 6.708, "c": 7.483, "beta": 112.02}, "sites": [["Ag", "4e", 0, 0.4733, 0.25], ["Rh", "4a", 0, 0, 0], ["F", "4e", 0, 0.0986, 0.25], ["F", "8f", 0.0654, 0.2689, 0.979], ["F", "8f", 0.2249, 0.0834, 0.6255]], "relaxed_in": "r²SCAN", "starting_structure": "a calculated one from the Alexandria database"}, "ground_state": {"method": "r²SCAN", "program": "dft", "energy_above_hull_meV_per_atom": 15, "band_gap_eV": 0.12, "magnetic_order": "ferromagnetic", "kind_of_order_is_decided_in_this_method": false}, "notes_on_the_results": {"notes": ["Both edges belong to the minority spin.", "The valence bands are as high at a point near k = (0.18, 0.49, −0.36), to within 0.01 eV.", "The conduction bands are as low at a point near k = (0.73, 0, 0.08), to within 0.01 eV.", "The remaining notes are on the crystal's structure and ground state.", "Another structure of this formula, one built by analogy with a form of AgCoF₅, in space group C2/c too but with its atoms arranged differently, lies 8 meV per atom below the crystal.", "The magnetic order is undecided, since the lowest states are too close to rank with confidence.", "The gap depends on the order: in r²SCAN and on the same k-points, another state, with opposed spins and no net moment, has a gap that is 0.17 eV wider.", "The ground state leaves out spin–orbit coupling, which is strong on Rh, and can change or remove the moments, and with them the order and any gap."]}, "run_times": {"this_property": ["HSE06 single point with band energies, 2 runs (14 atoms, 45 k-points, spin-polarised): 66 s (bands at 5 k-points) and 75 s (bands at 11 k-points) on 16 vCPUs (AMD EPYC).", "PBEsol+U single point, 2 runs (14 atoms, 16 k-points, spin-polarised): 7 to 12 s each on 4 vCPUs (AMD EPYC).", "PBEsol+U search for the lowest filling of the orbitals (14 atoms, 16 k-points, spin-polarised, light settings): 2.3 min on 4 vCPUs (AMD EPYC).", "HSE06 single point with band energies (14 atoms, 45 k-points, bands at 11 k-points, spin-polarised): 5.0 min on 16 vCPUs (AMD EPYC).", "Together these used 2.1 vCPU-hours."]}}